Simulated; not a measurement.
{"formula": "La8Co4Ag", "space_group": "C2/m", "property": "magnetic ground state among collinear orders", "method": {"name": "r²SCAN", "program": "dft", "known_error": "On metals of V to Ni other than oxides and halides in our tests, it told rightly whether a magnet has a net moment or is an antiferromagnet in 82 of 96, made strong magnets' net moments 14% too large on average, and gave moments to 13 of 22 that have no magnetic order. Its competing phases and elements may have used any of our builds. Put on one zero, their energies agreed within 0.13 meV per atom in nine of ten, but about one magnetic run in fifty ended in another state."}, "notes": ["The moments are spins alone, and a site's is that within a sphere whose radius is about 0.4 of its atom's shortest bond.", "A label such as Co1 counts that element's sites, in the structure's order.", "The polarisation is averaged over about 0.1 eV.", "r²SCAN puts the magnetic metals Cr, Fe and Co too low in energy beside many of their compounds, so one that has been made can seem unstable, most of all where that element is among its competing phases."], "caution": "Some of these results are doubtful; see the notes after them.", "structure": {"cell": {"a": 13.424, "b": 8.268, "c": 8.768, "beta": 128.11}, "sites": [["La", "4i", 0.1696, 0, 0.1757], ["La", "4i", 0.2791, 0, 0.8408], ["La", "8j", 0.056, 0.2946, 0.3272], ["Co", "4g", 0, 0.3333, 0], ["Co", "4i", 0.1898, 0, 0.4606], ["Ag", "2c", 0, 0, 0.5]], "relaxed_in": "r²SCAN", "starting_structure": "a calculated one from the Alexandria database"}, "values": {"magnetic_order": "ferromagnetic", "kind_of_order_is_decided_in_this_method": false, "net_moment_μB_per_formula_unit": 0.38, "magnetisation_T": 0.012, "site_moments_μB": {"Co1": 0.06}, "spin_polarisation_at_fermi_level_percent": 5, "list_of_orders": [{"order": "parallel spins", "energy_meV_per_magnetic_atom": -4.5}, {"order": "no moments", "energy_meV_per_magnetic_atom": 0}]}, "ground_state": {"method": "r²SCAN", "program": "dft", "energy_above_hull_meV_per_atom": 102}, "notes_on_the_results": {"notes": ["By their coarse meshes of k-points, the list's energies can be several meV off.", "The crystal's relaxation moved far from the starting structure.", "The magnetic order is undecided, since the lowest states are too close to rank with confidence. One of them has no moments, and the values are for another. DFT often gives a metal weak moments that the real one lacks, so this one's may not be real.", "No state is clearly lower than this one, of those found from seven collinear starts. The list's distances and energies, per magnetic atom, are from rougher runs with fewer k-points, on the structure relaxed from parallel spins. With the full k-points, and relaxed only where that promised a gain, the best other state lies 2.9 meV per magnetic atom higher. One rougher run, whose opposed spins are slight within the atomic spheres, ended 0.7 meV per magnetic atom below parallel spins, and isn't counted among the other states. The atoms that count as magnetic here are half of the Co."]}}